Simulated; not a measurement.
{"material": "amorphous Ti₀.₉Ta₀.₁O₂.₀₅ on monolayer MoSe₂", "family": "amorphous insulators on monolayer channels", "design": {"channel": "MoSe2", "host": "Ti", "guest": "Ta", "share": 0.1, "nitrogen": 0}, "what": "one periodic stack of amorphous Ti₀.₉Ta₀.₁O₂.₀₅ and monolayer MoSe₂, with two interfaces", "formula": "Mo12Ta4Ti36H8O86Se24", "method": "A stack is periodic, with one perfect trigonal prismatic sheet of 12 formula units between the two faces of a film of the insulator. The film was melted and quenched alone by the learned potential PET-MAD, with every mass set to 25 u, and four hydrogens on each face, which extra anions balance (two H₂O in an oxide). Restraints kept it within 21 Å, the anions apart, and each hydrogen on an anion near its face. That potential, with D3's dispersion, laid the sheet on the film and set the stack's height. Then r²SCAN+rVV10 relaxed its atoms for up to about eight steps at Γ, and r²SCAN at one other k-point lined up the sheet and the film's middle by the potentials at their atoms. The insulator's edges are medians over 6 cells of the glass alone, which PET-MAD quenched and r²SCAN relaxed. They are from PBE0 with 1/ε∞ of exact exchange, in one snapshot of PET-MAD's zero-point and 300 K vibrations. The sheet is cut from the 2H crystal, as r²SCAN+rVV10 relaxes that. Its edges are the free sheet's in HSE06, each moved as spin–orbit coupling moves r²SCAN's. The code is our DFT code, but for the crystal, the spin–orbit shifts and the glass's ε∞, which are VASP's.", "check_against_measurements": {"summary": "This method failed its check, against 20 barriers for holes by photoemission on MoS₂ and WS₂ of one or more layers. A change of insulator was 1.31 eV off (root mean square), where 0.5 was allowed and predicting no change gives 1.28. The values were 1.0 eV off, and the worst, one each of TiO₂ and ZnO, 2.5 eV. Three changes of channel on silica were 0.95 eV off, against 0.57. Six conduction edges by internal photoemission were from 0.4 eV too low to 1.4 eV too high. These figures are from before hydrogen was tethered to the anions in the melt. The channel's gap, which the barrier for electrons subtracts, is unchecked, as are the density, the permittivity and the bonds.", "properties": {}}, "caveats": ["The barriers rest on the dipoles of the film's faces, which the potential and the assumed amount of hydrogen set, and the standard errors leave that out. The potential feels no long-range field, and nothing keeps a film unpolarised. So a stack's barriers are for the film's middle, between faces whose own can differ by 2 eV. An insulator that is grown on a sheet may meet it quite differently, and its screening of the sheet's gap isn't included.", "A stack has a gap if r²SCAN gives it over 0.3 eV at its one k-point. The others are averaged in, and the mean is unsound if they are the majority.", "By our own rule, a cell is partly crystallised if its cations' strongest Bragg peak is over half a perfect crystal's. Glassy ones have 0.15 to 0.4 of it, and some lie between.", "The hybrid's gaps of these glasses can miss those of real films by about 2 eV either way. Silica's is 9.9 eV against a measured 8.9 (Afanas'ev and Stesmans, 2000).", "The quick quench leaves defects in some films, such as molecules of water, or silicon with under four anions."], "this_stack": {"electron_barrier_ev": -0.389, "hole_barrier_ev": 3.244, "r2scan_gap_at_one_k_point_ev": 0.7}, "mean_of_all_stacks": {"electron_barrier_ev": 0.052, "hole_barrier_ev": 2.803, "percent_with_a_gap": 100.0}, "partly_crystallised": false, "strongest_bragg_peak_of_the_cations": 0.261, "closest_pair_across_without_hydrogen": {"atoms": "Se–O", "angstrom": 2.93}, "hydrogens_on_no_anion": 0, "oxygens_with_two_or_more_hydrogens": 0, "quench_ps": 14.4, "structure_from_learned_potential": {"lattice_angstrom": [[11.46, 0.0, 0.0], [-5.73, 9.924, 0.0], [0.0, 0.0, 24.407]], "sites_fractional": [["Mo", 0.1641, 0.647, 0.064], ["Se", 0.8315, 0.3136, 0.9974], ["Se", 0.8308, 0.3129, 0.1329], ["Mo", 0.33, 0.98, 0.0643], ["Se", 0.9969, 0.6469, 0.9967], ["Se", 0.9983, 0.6471, 0.1324], ["Mo", 0.162, 0.1456, 0.0665], ["Se", 0.8318, 0.8145, 0.9965], ["Se", 0.8312, 0.8135, 0.1328], ["Mo", 0.3302, 0.4788, 0.0645], ["Se", 0.9978, 0.1469, 0.9977], ["Se", 0.9953, 0.1468, 0.1336], ["Mo", 0.4977, 0.8143, 0.0645], ["Se", 0.1642, 0.4794, 0.9964], ["Se", 0.1652, 0.4816, 0.1324], ["Mo", 0.4976, 0.3132, 0.0651], ["Se", 0.1629, 0.9818, 0.9977], ["Se", 0.1638, 0.9787, 0.1332], ["Mo", 0.6668, 0.6468, 0.0643], ["Se", 0.3273, 0.309, 0.9989], ["Se", 0.3313, 0.3143, 0.1333], ["Mo", 0.8309, 0.9801, 0.065], ["Se", 0.4989, 0.6474, 0.9979], ["Se", 0.4991, 0.6457, 0.1306], ["Mo", 0.6646, 0.1467, 0.0648], ["Se", 0.3311, 0.814, 0.9961], ["Se", 0.3302, 0.8137, 0.1316], ["Mo", 0.8315, 0.48, 0.0651], ["Se", 0.4979, 0.1474, 0.9969], ["Se", 0.4971, 0.1462, 0.1324], ["Mo", 0.9972, 0.8136, 0.0648], ["Se", 0.6653, 0.479, 0.9973], ["Se", 0.6647, 0.4805, 0.1329], ["Mo", 0.9978, 0.3136, 0.0651], ["Se", 0.6647, 0.9805, 0.9969], ["Se", 0.6632, 0.9794, 0.1326], ["Ti", 0.9288, 0.1982, 0.5063], ["O", 0.0863, 0.6336, 0.5705], ["O", 0.7204, 0.5499, 0.5163], ["Ti", 0.3962, 0.7406, 0.5977], ["O", 0.0432, 0.1286, 0.5004], ["O", 0.9314, 0.2049, 0.3207], ["O", 0.5527, 0.8299, 0.466], ["O", 0.7422, 0.7854, 0.4576], ["Ti", 0.0576, 0.9575, 0.5193], ["Ti", 0.815, 0.3119, 0.633], ["O", 0.2688, 0.5663, 0.6379], ["Ti", 0.4357, 0.917, 0.758], ["O", 0.8014, 0.1849, 0.685], ["O", 0.3471, 0.1373, 0.8394], ["O", 0.4045, 0.3124, 0.7508], ["Ti", 0.3915, 0.5084, 0.8561], ["O", 0.195, 0.8956, 0.8768], ["Ti", 0.8184, 0.1713, 0.3762], ["O", 0.064, 0.2903, 0.7264], ["O", 0.1073, 0.76, 0.6676], ["O", 0.7027, 0.869, 0.8617], ["Ti", 0.435, 0.322, 0.4298], ["Ti", 0.4841, 0.2562, 0.7977], ["Ti", 0.7138, 0.5271, 0.6681], ["O", 0.0803, 0.9343, 0.615], ["O", 0.7637, 0.0375, 0.5074], ["O", 0.5082, 0.7044, 0.6477], ["Ti", 0.5299, 0.7918, 0.8346], ["O", 0.9836, 0.7659, 0.541], ["Ti", 0.3642, 0.0218, 0.477], ["Ti", 0.1985, 0.1294, 0.6375], ["Ti", 0.6441, 0.0752, 0.5509], ["Ti", 0.0002, 0.7866, 0.3901], ["O", 0.1498, 0.1067, 0.7654], ["O", 0.7394, 0.9877, 0.3879], ["O", 0.8196, 0.4909, 0.61], ["O", 0.0464, 0.7964, 0.7856], ["O", 0.764, 0.7794, 0.7575], ["Ti", 0.6959, 0.6027, 0.4424], ["O", 0.0458, 0.9139, 0.4486], ["O", 0.8183, 0.6989, 0.8415], ["Ta", 0.3994, 0.5008, 0.6606], ["O", 0.3574, 0.5357, 0.2977], ["O", 0.4717, 0.456, 0.9067], ["O", 0.2812, 0.9463, 0.7564], ["O", 0.363, 0.1384, 0.4281], ["O", 0.0657, 0.5521, 0.7377], ["O", 0.6513, 0.6659, 0.369], ["O", 0.926, 0.4484, 0.3686], ["O", 0.9352, 0.4827, 0.4995], ["O", 0.1722, 0.5924, 0.4453], ["Ti", 0.51, 0.6949, 0.2703], ["Ti", 0.2267, 0.3012, 0.5195], ["Ti", 0.1378, 0.7407, 0.7386], ["Ti", 0.2299, 0.2933, 0.7575], ["O", 0.409, 0.652, 0.4], ["O", 0.6698, 0.6887, 0.2547], ["O", 0.3884, 0.6584, 0.8762], ["O", 0.9938, 0.406, 0.6432], ["O", 0.0106, 0.9681, 0.8548], ["O", 0.6273, 0.4039, 0.4181], ["Ti", 0.6877, 0.8443, 0.5229], ["O", 0.1006, 0.3668, 0.5288], ["O", 0.4015, 0.3692, 0.363], ["O", 0.5559, 0.8269, 0.3273], ["O", 0.3064, 0.487, 0.7268], ["O", 0.504, 0.977, 0.6875], ["Ti", 0.1007, 0.5596, 0.3678], ["Ti", 0.6394, 0.7753, 0.7055], ["Ti", 0.8925, 0.5805, 0.5457], ["O", 0.9251, 0.8029, 0.326], ["O", 0.5865, 0.6782, 0.5501], ["O", 0.2722, 0.3488, 0.4483], ["Ti", 0.1101, 0.532, 0.516], ["Ti", 0.3613, 0.7298, 0.4569], ["Ti", 0.8372, 0.8951, 0.8167], ["O", 0.6699, 0.3341, 0.6785], ["O", 0.2443, 0.359, 0.8253], ["O", 0.1153, 0.7343, 0.3726], ["O", 0.0156, 0.0806, 0.6601], ["O", 0.3511, 0.1161, 0.6565], ["O", 0.6103, 0.1569, 0.609], ["Ta", 0.5273, 0.486, 0.5432], ["O", 0.3234, 0.8432, 0.6045], ["O", 0.7802, 0.556, 0.7364], ["O", 0.4593, 0.7639, 0.2241], ["O", 0.3031, 0.7476, 0.7474], ["O", 0.5172, 0.5256, 0.461], ["O", 0.9093, 0.2471, 0.4397], ["O", 0.1678, 0.6011, 0.2961], ["O", 0.2266, 0.9565, 0.5291], ["O", 0.2064, 0.1587, 0.5659], ["O", 0.4828, 0.9193, 0.8318], ["Ta", 0.5205, 0.1471, 0.6775], ["O", 0.8054, 0.712, 0.6451], ["O", 0.5745, 0.574, 0.7075], ["O", 0.3181, 0.6644, 0.529], ["O", 0.8551, 0.625, 0.4099], ["O", 0.7344, 0.4936, 0.3077], ["O", 0.1533, 0.4245, 0.365], ["Ti", 0.1267, 0.4692, 0.6956], ["Ti", 0.7483, 0.4041, 0.3663], ["O", 0.5345, 0.6114, 0.8127], ["O", 0.3422, 0.8722, 0.4425], ["Ti", 0.3218, 0.4692, 0.3782], ["O", 0.5346, 0.0903, 0.5029], ["O", 0.8645, 0.9061, 0.5578], ["Ti", 0.8961, 0.8903, 0.63], ["O", 0.6161, 0.4196, 0.8255], ["O", 0.5572, 0.8263, 0.7559], ["Ti", 0.9076, 0.1204, 0.7084], ["O", 0.5483, 0.4603, 0.6204], ["O", 0.3499, 0.4485, 0.5685], ["O", 0.5319, 0.1489, 0.7581], ["O", 0.2709, 0.3047, 0.6619], ["O", 0.7729, 0.9273, 0.6703], ["O", 0.6945, 0.226, 0.3593], ["O", 0.5705, 0.8929, 0.5711], ["O", 0.8686, 0.0411, 0.7757], ["Ti", 0.6279, 0.8121, 0.4012], ["Ti", 0.1477, 0.8103, 0.5967], ["Ti", 0.6854, 0.5851, 0.7897], ["O", 0.8284, 0.2356, 0.5643], ["Ti", 0.7547, 0.6633, 0.3105], ["O", 0.4266, 0.3087, 0.5128], ["Ta", 0.18, 0.982, 0.8101], ["H", 0.1905, 0.6878, 0.2813], ["H", 0.2791, 0.5487, 0.2894], ["H", 0.0228, 0.2808, 0.3253], ["H", 0.586, 0.917, 0.3148], ["H", 0.0049, 0.9183, 0.8878], ["H", 0.2775, 0.9461, 0.8969], ["H", 0.906, 0.715, 0.8267], ["H", 0.5391, 0.4382, 0.8904]]}, "structure_after_r2scan": {"lattice_angstrom": [[11.46, 0.0, 0.0], [-5.73, 9.924, 0.0], [0.0, 0.0, 24.407]], "sites_fractional": [["Mo", 0.1171, 0.5832, 0.059], ["Se", 0.7841, 0.2502, 0.9911], ["Se", 0.7839, 0.2489, 0.1277], ["Mo", 0.2833, 0.9159, 0.0595], ["Se", 0.9499, 0.5831, 0.9913], ["Se", 0.951, 0.5826, 0.1279], ["Mo", 0.1161, 0.0829, 0.0607], ["Se", 0.7839, 0.7496, 0.9915], ["Se", 0.7842, 0.7507, 0.1279], ["Mo", 0.2824, 0.4145, 0.0597], ["Se", 0.9509, 0.083, 0.9913], ["Se", 0.9487, 0.0829, 0.1279], ["Mo", 0.45, 0.7503, 0.0597], ["Se", 0.1171, 0.4159, 0.991], ["Se", 0.1163, 0.4163, 0.1275], ["Mo", 0.4489, 0.2487, 0.0599], ["Se", 0.115, 0.9164, 0.9929], ["Se", 0.1166, 0.9154, 0.1281], ["Mo", 0.6182, 0.5831, 0.06], ["Se", 0.2811, 0.2471, 0.992], ["Se", 0.2832, 0.2493, 0.1286], ["Mo", 0.7837, 0.9165, 0.0592], ["Se", 0.4509, 0.583, 0.9928], ["Se", 0.4497, 0.5818, 0.1269], ["Mo", 0.6171, 0.0835, 0.0591], ["Se", 0.2839, 0.75, 0.9909], ["Se", 0.2828, 0.7493, 0.1275], ["Mo", 0.7846, 0.416, 0.0599], ["Se", 0.4497, 0.0831, 0.9911], ["Se", 0.4503, 0.0823, 0.1276], ["Mo", 0.9494, 0.7487, 0.06], ["Se", 0.6178, 0.4156, 0.9929], ["Se", 0.6173, 0.4157, 0.128], ["Mo", 0.9502, 0.2495, 0.0593], ["Se", 0.6163, 0.916, 0.9911], ["Se", 0.6177, 0.9176, 0.1269], ["Ti", 0.9404, 0.2207, 0.5076], ["O", 0.1041, 0.6599, 0.5684], ["O", 0.7315, 0.5669, 0.5188], ["Ti", 0.4125, 0.7604, 0.5988], ["O", 0.056, 0.1512, 0.5042], ["O", 0.9502, 0.2241, 0.3232], ["O", 0.5665, 0.8541, 0.4658], ["O", 0.7507, 0.8023, 0.4592], ["Ti", 0.0748, 0.9844, 0.5232], ["Ti", 0.8303, 0.3368, 0.6341], ["O", 0.2838, 0.5858, 0.6373], ["Ti", 0.4297, 0.8859, 0.7551], ["O", 0.8176, 0.2096, 0.6849], ["O", 0.3599, 0.1372, 0.842], ["O", 0.419, 0.3726, 0.7763], ["Ti", 0.3952, 0.4931, 0.8401], ["O", 0.196, 0.8834, 0.8697], ["Ti", 0.8312, 0.1792, 0.377], ["O", 0.0768, 0.314, 0.7232], ["O", 0.1073, 0.7693, 0.6657], ["O", 0.7188, 0.8878, 0.8607], ["Ti", 0.4466, 0.3451, 0.4308], ["Ti", 0.5002, 0.2965, 0.8143], ["Ti", 0.7273, 0.5465, 0.6688], ["O", 0.0937, 0.9547, 0.6173], ["O", 0.778, 0.0584, 0.5096], ["O", 0.5255, 0.7238, 0.6483], ["Ti", 0.5445, 0.7855, 0.8347], ["O", 0.9988, 0.7913, 0.543], ["Ti", 0.3793, 0.0473, 0.48], ["Ti", 0.2134, 0.1451, 0.6431], ["Ti", 0.6568, 0.097, 0.5539], ["Ti", 0.0221, 0.8179, 0.3949], ["O", 0.1844, 0.1275, 0.7593], ["O", 0.7559, 0.9973, 0.3872], ["O", 0.841, 0.5226, 0.6107], ["O", 0.055, 0.8183, 0.7793], ["O", 0.7838, 0.7973, 0.7609], ["Ti", 0.7154, 0.6185, 0.4425], ["O", 0.0739, 0.9494, 0.4522], ["O", 0.853, 0.7351, 0.8505], ["Ta", 0.4116, 0.5196, 0.6601], ["O", 0.3594, 0.5524, 0.3001], ["O", 0.4467, 0.3985, 0.8865], ["O", 0.2976, 0.943, 0.7572], ["O", 0.3808, 0.1627, 0.4292], ["O", 0.0578, 0.5615, 0.7407], ["O", 0.6679, 0.678, 0.371], ["O", 0.9263, 0.475, 0.3748], ["O", 0.9474, 0.498, 0.5013], ["O", 0.1864, 0.6165, 0.4464], ["Ti", 0.514, 0.708, 0.2703], ["Ti", 0.2391, 0.3202, 0.5225], ["Ti", 0.1361, 0.7481, 0.7356], ["Ti", 0.2304, 0.3076, 0.7565], ["O", 0.4239, 0.6683, 0.4031], ["O", 0.6797, 0.7113, 0.2575], ["O", 0.3977, 0.6398, 0.8689], ["O", 0.0115, 0.4355, 0.644], ["O", 0.0386, 0.9965, 0.8511], ["O", 0.6466, 0.427, 0.4165], ["Ti", 0.7008, 0.8644, 0.5233], ["O", 0.1141, 0.3878, 0.53], ["O", 0.4117, 0.3906, 0.3643], ["O", 0.5639, 0.8381, 0.3284], ["O", 0.317, 0.5046, 0.7265], ["O", 0.5313, 0.0063, 0.7004], ["Ti", 0.1047, 0.5821, 0.3696], ["Ti", 0.6613, 0.7831, 0.7049], ["Ti", 0.9076, 0.6045, 0.5446], ["O", 0.9335, 0.816, 0.3317], ["O", 0.5919, 0.6964, 0.5497], ["O", 0.2849, 0.371, 0.4501], ["Ti", 0.1225, 0.5525, 0.5163], ["Ti", 0.3751, 0.7531, 0.4586], ["Ti", 0.8577, 0.9182, 0.818], ["O", 0.6881, 0.3569, 0.6754], ["O", 0.2173, 0.3695, 0.8222], ["O", 0.1312, 0.758, 0.3752], ["O", 0.0314, 0.1026, 0.6623], ["O", 0.3652, 0.1261, 0.6599], ["O", 0.6204, 0.1669, 0.614], ["Ta", 0.5403, 0.5066, 0.5432], ["O", 0.3375, 0.8601, 0.6091], ["O", 0.7966, 0.5779, 0.7364], ["O", 0.4611, 0.7727, 0.2237], ["O", 0.2957, 0.7291, 0.73], ["O", 0.5337, 0.5432, 0.4622], ["O", 0.9201, 0.2638, 0.4394], ["O", 0.1592, 0.609, 0.2968], ["O", 0.2453, 0.9824, 0.5337], ["O", 0.2185, 0.181, 0.5715], ["O", 0.4696, 0.8919, 0.8286], ["Ta", 0.5356, 0.168, 0.6843], ["O", 0.8095, 0.7361, 0.6492], ["O", 0.5821, 0.5849, 0.7058], ["O", 0.3353, 0.6871, 0.5296], ["O", 0.8934, 0.6711, 0.4293], ["O", 0.746, 0.5105, 0.3082], ["O", 0.1589, 0.4464, 0.369], ["Ti", 0.1419, 0.5001, 0.6975], ["Ti", 0.7487, 0.4036, 0.3627], ["O", 0.5718, 0.6249, 0.8166], ["O", 0.3537, 0.8955, 0.4463], ["Ti", 0.328, 0.4882, 0.38], ["O", 0.5498, 0.1158, 0.5053], ["O", 0.8756, 0.9258, 0.5599], ["Ti", 0.9095, 0.9129, 0.6319], ["O", 0.6678, 0.4469, 0.8317], ["O", 0.5584, 0.811, 0.7553], ["Ti", 0.9191, 0.1395, 0.7086], ["O", 0.5656, 0.4801, 0.6191], ["O", 0.3613, 0.4654, 0.5719], ["O", 0.5443, 0.218, 0.7598], ["O", 0.299, 0.321, 0.6694], ["O", 0.7883, 0.9495, 0.6734], ["O", 0.705, 0.2285, 0.357], ["O", 0.5841, 0.9137, 0.572], ["O", 0.8899, 0.0642, 0.776], ["Ti", 0.638, 0.8227, 0.4026], ["Ti", 0.1635, 0.833, 0.5966], ["Ti", 0.7269, 0.6097, 0.7993], ["O", 0.8401, 0.2581, 0.5655], ["Ti", 0.7673, 0.6803, 0.3102], ["O", 0.4326, 0.3269, 0.5137], ["Ta", 0.2013, 0.9943, 0.8084], ["H", 0.1867, 0.6919, 0.2776], ["H", 0.2794, 0.5604, 0.2903], ["H", 0.0385, 0.3042, 0.3298], ["H", 0.599, 0.9286, 0.3152], ["H", 0.0345, 0.9589, 0.8874], ["H", 0.2725, 0.9201, 0.8941], ["H", 0.9464, 0.7524, 0.8457], ["H", 0.5353, 0.4487, 0.9042]]}, "definitions": "The barrier for holes is the channel's valence edge less the insulator's, and that for electrons is the insulator's conduction edge less the channel's. By our own rule, the glass's valence edge passes over one filled level for every 20 anions, which in oxides usually puts it 0.2 to 0.7 eV under the highest, and with nitrogen can put it further. Its conduction edge passes over up to as many empty levels that are spread over fewer than ten atoms.", "run_times": ["r²SCAN and HSE06 on the channel in our DFT code, 2 runs (3 to 12 atoms): 10 to 58 s each on 16 vCPUs (AMD EPYC).", "melt, quench and vibrations of the glass with PET-MAD, 6 runs (107 atoms): 2,342 to 2,543 s each on 4 vCPUs (AMD EPYC).", "r²SCAN relaxation of the glass in our DFT code, 6 runs (107 atoms): 296 to 766 s each on 16 vCPUs (AMD EPYC).", "levels of the glass in our DFT code, once with HSE06 and twice with dielectric-dependent PBE0, 6 runs (107 atoms): 340 to 568 s each on 16 vCPUs (AMD EPYC, Intel Xeon).", "melt and quench of the film with PET-MAD, 16 runs (134 atoms): 2,154 to 2,543 s each on 4 vCPUs (AMD EPYC, Intel Xeon).", "relaxation of the sheet on the film with PET-MAD and D3, 16 runs (170 atoms): 380 to 1,174 s each on 4 vCPUs (AMD EPYC, Intel Xeon).", "r²SCAN+rVV10 relaxation of the stack in our DFT code, 16 runs (170 atoms): 89 to 233 s each on 16 vCPUs (AMD EPYC, Intel Xeon)."]}